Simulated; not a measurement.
{"series": "Loss of PMe3 from M(PMe3)2 as a neutral molecule, in the gas", "what_changes": "the central atom, M", "about": "These values are gathered from the members' own records, and the series may have further members that aren't given here. A pair of members is compared in the methods that have both. The methods disagree on it if two put it in opposite orders, each by more than any stated margin, and it's otherwise too close to tell if one is within that margin. Signs are counted likewise. A percentage is null where the mean size is within the margin. Agreement between methods doesn't show that they're right.", "quantities": [{"quantity": "the reaction's enthalpy at 298 K, in kJ/mol", "methods_and_checks": ["Single points, in Gaussian bases, on PBE0-D3(BJ) structures, with shared vibrational and spin–orbit terms. CCSD(T) is in a triple-zeta basis, with MP2's correction to quadruple zeta. A member may never have been made. The check that follows covers only the members that are marked as within it. On 25 measured binding enthalpies of neutral ligands (mostly CO on transition metals, and amines and ethers on group 13), ωB97M-V is off by a mean of 13 kJ/mol (12%), and misses the marks that were set beforehand."], "members": [{"member": "Ni(PMe3)2", "note": "It's within the check. ωB97M-V's reaction energy is 53 kJ/mol below CCSD(T)'s 231 (both electronic), so the main value is unsure. In ωB97M-V, Ni(PMe3) is a mixture of spins (⟨S²⟩ is 0.15, against 0.00 for a pure singlet), and its energy isn't corrected for that. In ωB97M-V the triplet of Ni(PMe3) is only 8 kJ/mol higher, which is too little to be sure of its spin. CCSD(T) is unsure for Ni(PMe3), whose T1 diagnostic is 0.102.", "ωB97M-V": 172.4, "PBE0-D3(BJ)": 179.2, "r²SCAN-D4": 205.3, "ωB97M(2)": 222.6, "CCSD(T)": 225.3}, {"member": "Pd(PMe3)2", "ωB97M-V": 147.5, "PBE0-D3(BJ)": 160.4, "r²SCAN-D4": 167.3, "ωB97M(2)": 167.8, "CCSD(T)": 165.4}, {"member": "Pt(PMe3)2", "ωB97M-V": 212.4, "PBE0-D3(BJ)": 221.4, "r²SCAN-D4": 220.3, "ωB97M(2)": 224.5, "CCSD(T)": 211.7}], "agreement": {"margin": 4.0, "all methods": {"on_each_member's_sign": {"agree": 3, "disagree": 0}, "on_each_pair's_order": {"agree": 2, "disagree": 1}}, "PBE0-D3(BJ) against ωB97M-V": {"on_each_member's_sign": {"agree": 3, "disagree": 0}, "on_each_pair's_order": {"agree": 3, "disagree": 0}, "mean_difference": 9.57, "mean_absolute_difference_as_percent_of_the_mean_size": 5.4, "mean_absolute_difference_in_changes_between_members_as_percent_of_their_mean_size": 9.4}, "r²SCAN-D4 against ωB97M-V": {"on_each_member's_sign": {"agree": 3, "disagree": 0}, "on_each_pair's_order": {"agree": 3, "disagree": 0}, "mean_difference": 20.2, "mean_absolute_difference_as_percent_of_the_mean_size": 11.4, "mean_absolute_difference_in_changes_between_members_as_percent_of_their_mean_size": 38.5}, "ωB97M(2) against ωB97M-V": {"on_each_member's_sign": {"agree": 3, "disagree": 0}, "on_each_pair's_order": {"agree": 2, "disagree": 0, "too_close_to_tell": 1}, "mean_difference": 27.5, "mean_absolute_difference_as_percent_of_the_mean_size": 15.5, "mean_absolute_difference_in_changes_between_members_as_percent_of_their_mean_size": 58.7}, "CCSD(T) against ωB97M-V": {"on_each_member's_sign": {"agree": 3, "disagree": 0}, "on_each_pair's_order": {"agree": 2, "disagree": 1}, "mean_difference": 23.4, "mean_absolute_difference_as_percent_of_the_mean_size": 13.4, "mean_absolute_difference_in_changes_between_members_as_percent_of_their_mean_size": 82.6}}}, {"quantity": "the length of the bond that breaks, in Å", "methods_and_checks": ["Relaxed in PBE0-D3(BJ), in the DFT code. On 33 measured gas-phase bond lengths, PBE0-D3(BJ) is off by a mean of 0.009 Å (0.5%), and passes the marks that were set beforehand."], "members": [{"member": "Ni(PMe3)2", "PBE0-D3(BJ)": 2.1}, {"member": "Pd(PMe3)2", "PBE0-D3(BJ)": 2.26}, {"member": "Pt(PMe3)2", "PBE0-D3(BJ)": 2.228}]}]}